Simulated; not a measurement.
{"formula": "MgAl2O4", "space_group": "Fd-3m", "property": "the elastic constants, and the bulk, shear and Young's moduli", "method": {"name": "small strains, starting from the crystal as relaxed in rVV10", "program": "VASP 6.6.1", "run_in": "rVV10", "as_run": ["VASP strained the relaxed crystal, in rVV10."], "in_general": "The cell is strained slightly along each independent direction, its atoms are relaxed, and the elastic constants are read from the stresses, in the ground state's own method and magnetic order. The moduli are Hill's means for a dense polycrystal at 0 K. They say how a perfect crystal gives at first, and nothing of when it yields or breaks. Our DFT code, VASP or ABINIT gives the forces and stresses, and our own scripts fit the constants to them. Outside our DFT code they also relax the atoms, and they correct VASP's stress for its cutoff."}, "notes": ["VASP strained the relaxed crystal, in rVV10."], "structure": {"origin_choice": 2, "cell": {"a": 8.184}, "sites": [["Mg", "8a", 0.125, 0.125, 0.125], ["Al", "16d", 0.5, 0.5, 0.5], ["O", "32e", 0.2634, 0.2634, 0.2634]], "relaxed_in": "rVV10", "starting_structure": "a measured one from the Crystallography Open Database"}, "values": {"bulk_modulus_in_GPa": 181, "shear_modulus_in_GPa": 98, "Young's_modulus_in_GPa": 248}, "notes_on_the_results": {"notes": ["Elastic constants in GPa (atoms relaxed under strains of about 1%): C₁₁ = 256, C₁₂ = 143, C₄₄ = 141.", "A polycrystal, by Hill's mean: bulk modulus 181 GPa, shear modulus 97.7 GPa, Young's modulus 248 GPa, Poisson's ratio 0.27."]}, "run_times": {"this_calculation": ["The learned potential PET-OMat, finite-difference Hessian to precondition DFT's relaxation, 2 runs (14 atoms): 8 to 9 s each on 4 vCPUs (AMD EPYC).", "VASP, rVV10 relaxation in a fixed cell for the elastic constants, 2 runs (14 atoms, 5×5×5 k-mesh, 3 steps): 96 s to 2.2 min each on 16 vCPUs (AMD EPYC).", "Together these used 63 vCPU-minutes."]}}